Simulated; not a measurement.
{"formula": "Mg3PtGa3Si2", "space_group": "P-62m", "property": "orbital make-up of the electronic states", "method": {"name": "r²SCAN, with Löwdin's projections of the states", "program": "our DFT code", "known_error": "In our tests on 61 crystals, our DFT code and VASP agreed within 0.05 eV on a centre and 1 point on a share nine times in ten, but another choice of orbitals often changes a share by 10 to 60% of itself, and typically moves a centre by 0.1 eV, or by 0.3 for an early metal's d and 0.7 for a metal's p."}, "notes": ["Our DFT code projects the states on free atoms' orbitals, made orthogonal by Löwdin's method, and our own script averages over energy, so counts and shares are approximate.", "A shell's centre is the mean energy of the middle 80% of its filled states, over all its element's atoms, and its marks are the means around their 10% and 90% points. Its count includes its share of the bonds, so a formally empty shell has one too.", "Energies are from the Fermi level, and states are counted down to −12 eV, or −17 for Ga 4s, Ga 4p and Si 3p. A shell may have gaps between its marks, so its centre is a mean and needn't be a level. Weight in a distant band can pull a mark far out, and the centre too.", "Densities of states are of both spins, and are converged to about 5%, except beside narrow peaks and in dips. Those at the Fermi level are averaged over about 0.1 eV, so beside a steep edge they take in its tail.", "The rest of the states lies in shells that aren't named, such as most elements' outer s, or in no orbital, as between the atoms. Most metals' empty p shells aren't projected on, so their neighbours' counts and shares take in part of that weight.", "These states are calculated without spin–orbit coupling, which would split Pt 5d."], "structure": {"cell": {"a": 6.686, "c": 3.972}, "sites": [["Mg", "3f", 0.403, 0, 0], ["Pt", "1a", 0, 0, 0], ["Ga", "3g", 0.7461, 0, 0.5], ["Si", "2d", "1/3", "2/3", 0.5]], "relaxed_in": "r²SCAN", "starting_structure": "a calculated one from the Alexandria database"}, "values": {"filled_shells": {"Pt 5d": {"electrons_per_atom": 9.0, "centre_eV": -4.02, "lower_mark_eV": -5.5, "upper_mark_eV": -2.5}, "Ga 4s": {"electrons_per_atom": 1.2, "centre_eV": -6.95, "lower_mark_eV": -10.5, "upper_mark_eV": -1.6}, "Ga 4p": {"electrons_per_atom": 2.5, "centre_eV": -4.15, "lower_mark_eV": -8.9, "upper_mark_eV": -0.8}, "Si 3p": {"electrons_per_atom": 3.6, "centre_eV": -3.13, "lower_mark_eV": -7.2, "upper_mark_eV": -0.7}}, "states_at_the_fermi_level_per_eV_per_atom": 0.17, "mean_states_per_eV_per_atom_in_ranges_from_the_fermi_level": {"−1.5 to 0 eV": 0.32, "−0.3 to 0 eV": 0.23, "0 to 0.3 eV": 0.14, "0 to 1.5 eV": 0.23}, "shares_at_the_fermi_level_percent": {"Si 3p": 41, "Ga 4p": 34, "Ga 4s": 7, "Pt 5d": 4, "the rest": 14}, "states_at_the_fermi_level_per_eV_per_atom_of_its_element": {"Pt 5d": 0.054, "Ga 4s": 0.034, "Ga 4p": 0.18, "Si 3p": 0.32}}, "ground_state": {"method": "r²SCAN", "program": "our DFT code", "energy_above_hull_meV_per_atom": 23, "magnetic_order": "none"}, "notes_on_the_results": {"notes": ["Within 1.5 eV of the Fermi level the density of states, per eV and atom and averaged over about 0.1 eV, is highest (0.47) at +1.45 eV. Within 1.5 eV of the Fermi level it is lowest (0.10) at +0.40 eV."]}, "run_times": {"this_property": ["Our DFT code, r²SCAN single point with density of states (9 atoms, 324 k-points, 2,448-point k-mesh for the density of states): 16 s on 16 vCPUs (AMD EPYC)."]}}